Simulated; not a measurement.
{"formula": "CaMg5Sb4", "space_group": "P-3m1", "property": "Bader charges", "method": {"name": "r²SCAN+rVV10, with Bader's analysis of the density", "program": "our DFT code", "known_error": "In our tests on over 100 crystals, our DFT code's and VASP's mean charges of an element differed by 0.01 e in the median, and by about 0.3 e at most, in perchlorates, where our DFT code's match a calculation with all the electrons."}, "notes": ["Sites are numbered by element in the order of the structure's list, and are given only where an element's atoms differ by 0.05 e or more.", "A Bader charge is not an oxidation state: in a salt it's usually smaller, and in an alloy it also counts how the atoms share the space.", "Our own script averages the atoms' charges, and gives any maximum of the density on a bond between two like atoms of a non-metal or metalloid to those atoms.", "The values leave out spin–orbit coupling.", "The remaining notes are on the crystal's structure and ground state.", "Without spin–orbit coupling, a narrow gap in r²SCAN+rVV10 of a compound of Sb, Te, Hg or Tl can be too wide as well as too narrow.", "With spin–orbit coupling a gap in r²SCAN+rVV10 is usually too narrow, so it needn't be nearer the real one than the gap without."], "values": {"mean_charges_e": {"Ca": 1.44, "Mg": 1.57, "Sb": -2.32}, "charges_of_unlike_sites_e": {"Sb1": -2.36, "Sb2": -2.28}, "mean_basin_volumes_Å3": {"Ca": 15.2, "Mg": 7.5, "Sb": 54.3}}, "structure": {"cell": {"a": 4.599, "c": 14.75}, "sites": [["Ca", "1a", 0, 0, 0], ["Mg", "1b", 0, 0, 0.5], ["Mg", "2d", "1/3", "2/3", 0.1907], ["Mg", "2d", "1/3", "2/3", 0.6769], ["Sb", "2d", "1/3", "2/3", 0.3889], ["Sb", "2d", "1/3", "2/3", 0.874]], "relaxed_in": "r²SCAN+rVV10", "starting_structure": "a calculated one, made by putting other elements into a structure from the Materials Project or the Crystallography Open Database and relaxing it with the learned potential PET-OMat"}, "ground_state": {"method": "r²SCAN+rVV10", "program": "our DFT code", "energy_above_hull_meV_per_atom": 5, "magnetic_order": "none"}, "run_times": {"this_property": ["Our DFT code, r²SCAN+rVV10 single point with Bader charges (10 atoms, 192 k-points): 23 s on 4 vCPUs (AMD EPYC)."]}}